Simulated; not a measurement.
{"material": "La2Ni3", "space_group": "Cmce (64)", "method": "Plane-wave PAW DFT in our DFT code, on a perfect, fully ordered crystal, which may really be disordered, or stable only at another pressure or temperature. The main method, r²SCAN, relaxed it at 0 K within its space group, and searched its primitive cell for a lower electronic or magnetic state. Its Fermi surface is in r²SCAN, PBEsol, LAK (the meta-GGA of Lebeda, Aschebrock and Kümmel), HSE06 and r²SCAN with spin–orbit coupling, all from that structure and any moments, with no further search. Spin–orbit coupling is left out unless it's named. The interpolated bands were cut into sheets at a row of energies, for a thermal mean at 295 K, and Chambers's formula was summed over the electrons' semiclassical orbits on them, without magnetic breakdown. Except in any section on phonons, the scattering isn't calculated. Every state is assumed to have either the same mean free path λ or the same relaxation time, whose size then cancels from the weak-field Hall coefficient. In r²SCAN, PBEsol, LAK, HSE06 and r²SCAN with spin–orbit coupling the sheets are the program's coarser ones, since the run with the usual ones failed. The Hall tensors for assumed scattering in r²SCAN, PBEsol, LAK, HSE06 and r²SCAN with spin–orbit coupling, at 295 K, and any bands' parts of them, come instead from further runs, in which our own code summed the weak-field limit of Chambers's formula over the sheets' triangles, with no orbits. Those sheets were cut at the usual accuracy, though in PBEsol, LAK, HSE06 and r²SCAN with spin–orbit coupling without the program's optional refinement.", "definitions": "The Hall tensor R is that of E = (R B) × J, and is negative for electrons. Its mean is a third of its trace. The Hall density is 1/|eR|, from that mean, and counts the carriers only for a single round pocket. ρλ is the resistivity times an equal path, and its mean is that of the mean conductivity. The Hall mobility is the size of the mean R over the mean resistivity, so in an anisotropic metal it mixes directions. It's left out where the anisotropy is extreme, or puts it above the mobility for every choice of axes. The ballistic conductance is per area of the named plane. x lies along a, y in the plane of a and b, and z at right angles to both.", "tests": "Our tests, as shares of a Hall tensor's largest component (or of 0.5e-10 m³/C, if that is more), for assumed scattering: in the main method, finer meshes and sheets moved about 4,000 metals' tensors at 0 K by a median 0.3%, about one in 100 by over 10%, and the worst by 56%. Our own sum over the triangles stands in for the orbits where the usual sheets failed, where ρλ differs over tenfold between directions, or where the tensors at 0 and 295 K lie very far apart. In PBEsol, VASP with BoltzTraP2 repeated 131 cells of up to 8 atoms within a median 2.5% for equal paths and 5% for equal times, though a tenth were over about 20% off, and the worst 73%. The finer settings moved the mean transverse magnetoresistance at 100 T nm by a median 0.3% of itself and up to 20%, where it's over 0.001%. HSE06's k-mesh is twice as coarse as the others', and neither it nor the phonons' meshes were tested.", "lab_check": "Our Hall coefficients missed their lab check, which was fixed beforehand for equal paths. In 15 nonmagnetic compounds at room temperature, two of them silicides and none an aluminide, the main method's differed from the measured ones by a median 59%, with one sign wrong, and 5 of 14 elements' signs were wrong too. For equal times the compounds' differed by 57%, with no sign wrong. With the phonons' own scattering they differed by 39%, with no sign wrong, in the 14 that gave a value. Most of the measurements are of films or were read off figures, and three doubtful ones were left out. Other studies of three of our worst misses, which we looked for only afterwards, differ from those used by up to tenfold and lie nearer to ours, so these figures may overstate our errors up to twofold.", "series": ["The La–Ni system: Hall coefficients"], "doubts": ["Some of these results are doubtful; see the notes after them."], "with_the_phonons'_scattering": "Its phonons weren't calculated, so its stability is unchecked too.", "Hall_coefficient_at_295_K_for_assumed_scattering_1e-10_m3_C": {"r²SCAN": {"equal_mean_free_paths": {"field along a": -0.717, "field along b": 1.75, "field along c": -3.2, "mean": -0.72}, "equal_relaxation_times": {"field along a": 1.26, "field along b": 4.31, "field along c": -1.17, "mean": 1.47}}, "PBEsol": {"equal_mean_free_paths": {"field along a": -0.315, "field along b": 1.32, "field along c": -2.78, "mean": -0.59}, "equal_relaxation_times": {"field along a": 1.9, "field along b": 4.11, "field along c": -0.791, "mean": 1.74}}, "LAK": {"equal_mean_free_paths": {"field along a": -1.2, "field along b": 1.78, "field along c": -3.65, "mean": -1.02}, "equal_relaxation_times": {"field along a": 1.13, "field along b": 3.77, "field along c": -1.87, "mean": 1.01}}, "HSE06": {"equal_mean_free_paths": {"field along a": -0.941, "field along b": 2.7, "field along c": -2.08, "mean": -0.108}, "equal_relaxation_times": {"field along a": 2.84, "field along b": 6.57, "field along c": 1.54, "mean": 3.65}}, "r²SCAN with spin–orbit coupling": {"equal_mean_free_paths": {"field along a": -0.456, "field along b": 1.71, "field along c": -3.2, "mean": -0.651}, "equal_relaxation_times": {"field along a": 1.54, "field along b": 4.36, "field along c": -1.13, "mean": 1.59}}}, "its_mean_for_equal_paths": {"sign": "All 5 methods with a value have it negative, though they share that assumption.", "range_across_methods_1e-10_m3_C": 0.912, "as_percent_of_their_mean_size": 150.0, "equal_times_give_the_opposite_sign_in": ["r²SCAN", "PBEsol", "LAK", "HSE06", "r²SCAN with spin–orbit coupling"]}, "by_band_in_r²SCAN_for_equal_paths": {"about": "The bands near the Fermi level, upwards in energy, but for those with next to no part. Two that a screw axis sticks together on a face of the zone count as one.", "bands": [{"percent_of_the_conductivity": 46.0, "part_of_the_mean_Hall_coefficient_1e-10_m3_C": 3.67}, {"percent_of_the_conductivity": 54.0, "part_of_the_mean_Hall_coefficient_1e-10_m3_C": -4.39}]}, "magnetoresistance": {"about": "The rise of the resistivity in a field, in % and to no finer than 0.001, for equal paths. It depends only on the field times the path. A mean is over fields and currents along x, y and z. These values have no lab check.", "transverse_mean": {"r²SCAN": {"100 T nm": 2.2, "1000 T nm": 58.0}, "PBEsol": {"100 T nm": 2.4, "1000 T nm": 62.0}, "LAK": {"100 T nm": 2.0, "1000 T nm": 55.0}, "HSE06": {"100 T nm": 2.7, "1000 T nm": 70.0}, "r²SCAN with spin–orbit coupling": {"100 T nm": 2.3, "1000 T nm": 63.0}}, "longitudinal_mean": {"r²SCAN": {"100 T nm": 0.96, "1000 T nm": 18.0}, "PBEsol": {"100 T nm": 1.1, "1000 T nm": 20.0}, "LAK": {"100 T nm": 0.84, "1000 T nm": 16.0}, "HSE06": {"100 T nm": 1.1, "1000 T nm": 22.0}, "r²SCAN with spin–orbit coupling": {"100 T nm": 0.84, "1000 T nm": 17.0}}, "in_r²SCAN_at_100_T_nm": {"field along x": {"current along x": 0.99, "current along y": 2.0, "current along z": 2.9}, "field along y": {"current along x": 1.6, "current along y": 0.91, "current along z": 3.3}, "field along z": {"current along x": 1.8, "current along y": 1.9, "current along z": 0.99}}}, "Fermi_surface": {"r²SCAN": {"rho_lambda_1e-16_ohm_m2": {"along a": 15.8, "along b": 17.6, "along c": 16.1, "mean": 16.4}, "mean_speed_1e5_m_s": 2.83, "ballistic_conductance_1e15_S_m2": {"(001)": 0.468, "(100)": 0.464, "(010)": 0.432, "(110)": 0.469, "(101)": 0.462, "(011)": 0.453, "(111)": 0.461}}, "PBEsol": {"rho_lambda_1e-16_ohm_m2": {"along a": 16.3, "along b": 17.4, "along c": 16.7, "mean": 16.8}, "mean_speed_1e5_m_s": 2.7, "ballistic_conductance_1e15_S_m2": {"(001)": 0.452, "(100)": 0.451, "(010)": 0.432, "(110)": 0.457, "(101)": 0.451, "(011)": 0.444, "(111)": 0.451}}, "LAK": {"rho_lambda_1e-16_ohm_m2": {"along a": 15.8, "along b": 18.3, "along c": 15.8, "mean": 16.5}, "mean_speed_1e5_m_s": 2.85, "ballistic_conductance_1e15_S_m2": {"(001)": 0.474, "(100)": 0.466, "(010)": 0.422, "(110)": 0.465, "(101)": 0.461, "(011)": 0.452, "(111)": 0.459}}, "HSE06": {"rho_lambda_1e-16_ohm_m2": {"along a": 21.4, "along b": 19.2, "along c": 16.4, "mean": 18.7}, "mean_speed_1e5_m_s": 3.59, "ballistic_conductance_1e15_S_m2": {"(001)": 0.432, "(100)": 0.366, "(010)": 0.384, "(110)": 0.376, "(101)": 0.386, "(011)": 0.425, "(111)": 0.39}}, "r²SCAN with spin–orbit coupling": {"rho_lambda_1e-16_ohm_m2": {"along a": 15.8, "along b": 17.8, "along c": 16.7, "mean": 16.7}, "mean_speed_1e5_m_s": 2.78, "ballistic_conductance_1e15_S_m2": {"(001)": 0.452, "(100)": 0.46, "(010)": 0.427, "(110)": 0.464, "(101)": 0.456, "(011)": 0.442, "(111)": 0.455}}}, "at_0_K": {"Hall_coefficient_1e-10_m3_C": {"r²SCAN": {"equal_mean_free_paths": {"field along a": -0.82, "field along b": 2.66, "field along c": -2.73, "mean": -0.295}, "equal_relaxation_times": {"field along a": 1.15, "field along b": 5.18, "field along c": -0.771, "mean": 1.85}}}, "largest_change_of_a_component_with_finer_meshes_and_sheets_in_r²SCAN": {"equal_mean_free_paths": {"1e-10_m3_C": 0.002, "percent_of_the_largest_component": 0.1}, "equal_relaxation_times": {"1e-10_m3_C": 0.008, "percent_of_the_largest_component": 0.1}}}, "copper_calculated_likewise": {"Hall_coefficient_at_295_K_1e-10_m3_C": {"with_the_phonons'_scattering": {"r²SCAN": -0.399, "PBEsol": -0.389, "RPBE": -0.477}, "equal_mean_free_paths": {"r²SCAN": -0.357, "PBEsol": -0.358, "LAK": -0.35, "HSE06": -0.375}, "equal_relaxation_times": {"r²SCAN": -0.452, "PBEsol": -0.453, "LAK": -0.444, "HSE06": -0.472}}, "transverse_magnetoresistance_at_100_T_nm_percent": {"r²SCAN": 0.027, "PBEsol": 0.027, "LAK": 0.027, "HSE06": 0.028}}, "structure_in_r²SCAN": {"conventional_cell": {"lengths_A": [4.9612, 9.6398, 7.9288], "angles_deg": [90.0, 90.0, 90.0]}, "primitive_vectors_A": [[2.4806, -4.8199, 0.0], [2.4806, 4.8199, 0.0], [0.0, 0.0, 7.9288]], "fractional_sites": [["La", 0.8462, 0.1538, 0.4053], ["La", 0.6538, 0.3462, 0.9053], ["La", 0.3462, 0.6538, 0.0947], ["La", 0.1538, 0.8462, 0.5947], ["Ni", 0.0, 0.0, 0.0], ["Ni", 0.5, 0.5, 0.5], ["Ni", 0.8391, 0.6609, 0.25], ["Ni", 0.6609, 0.8391, 0.75], ["Ni", 0.1609, 0.3391, 0.75], ["Ni", 0.3391, 0.1609, 0.25]]}, "notes_on_the_results": {"doubts": ["In HSE06 the program warned of a possible lower state, with a gap or unpaired spins, though true metals can get that warning too. None was searched for.", "The mean Hall coefficient's sign depends on the scattering: r²SCAN's for equal paths is the opposite of that for equal times, and so may be wrong.", "In r²SCAN its bands' parts of the mean Hall coefficient for equal paths nearly cancel, so unequal scattering could change even its sign."]}, "run_times": ["r²SCAN relaxation of the crystal, with a search for lower electronic states, in our DFT code (10 atoms): 624 s on 32 vCPUs (Intel Xeon).", "r²SCAN Fermi sheets at 295 K, with their orbits in a magnetic field, in our DFT code, in which at least one calculation stopped for want of memory: 353 s on 16 vCPUs (Intel Xeon).", "r²SCAN Fermi sheets at 295 K, with their orbits in a magnetic field, in our DFT code (10 atoms): 110 s on 16 vCPUs (Intel Xeon).", "r²SCAN Fermi sheets at 0 K, with their orbits in a magnetic field, in our DFT code, 2 runs (10 atoms): 67 to 242 s each on 16 vCPUs (Intel Xeon).", "PBEsol Fermi sheets at 295 K, with their orbits in a magnetic field, in our DFT code, in which at least one calculation stopped for want of memory: 155 s on 16 vCPUs (AMD EPYC).", "PBEsol Fermi sheets at 295 K, with their orbits in a magnetic field, in our DFT code (10 atoms): 89 s on 16 vCPUs (AMD EPYC 9755).", "LAK Fermi sheets at 295 K, with their orbits in a magnetic field, in our DFT code, in which at least one calculation stopped for want of memory: 161 s on 16 vCPUs (Intel Xeon).", "LAK Fermi sheets at 295 K, with their orbits in a magnetic field, in our DFT code (10 atoms): 43 s on 16 vCPUs (AMD EPYC).", "HSE06 Fermi sheets at 295 K, with their orbits in a magnetic field, in our DFT code, in which at least one calculation stopped for want of memory: 186 s on 16 vCPUs (AMD EPYC).", "HSE06 Fermi sheets at 295 K, with their orbits in a magnetic field, in our DFT code (10 atoms): 186 s on 16 vCPUs (AMD EPYC 9755).", "r²SCAN with spin–orbit coupling Fermi sheets at 295 K, with their orbits in a magnetic field, in our DFT code, in which at least one calculation stopped for want of memory: 901 s on 16 vCPUs (Intel Xeon).", "r²SCAN with spin–orbit coupling Fermi sheets at 295 K, with their orbits in a magnetic field, in our DFT code (10 atoms): 251 s on 16 vCPUs (AMD EPYC 9755).", "r²SCAN Fermi sheets at 295 K, for the sum over their triangles, in our DFT code (10 atoms): 345 s on 16 vCPUs (AMD EPYC).", "PBEsol Fermi sheets at 295 K, for the sum over their triangles, in our DFT code (10 atoms): 45 s on 16 vCPUs (AMD EPYC).", "LAK Fermi sheets at 295 K, for the sum over their triangles, in our DFT code (10 atoms): 48 s on 16 vCPUs (AMD EPYC).", "HSE06 Fermi sheets at 295 K, for the sum over their triangles, in our DFT code (10 atoms): 160 s on 16 vCPUs (AMD EPYC).", "r²SCAN with spin–orbit coupling Fermi sheets at 295 K, for the sum over their triangles, in our DFT code (10 atoms): 203 s on 16 vCPUs (AMD EPYC)."]}